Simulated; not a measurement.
{"formula": "C10H10Cl2N2O2", "space_group": "P2_1", "property": "relaxed structure and formation energy", "method": {"name": "r²SCAN+rVV10", "program": "dft", "known_error": "On molecular and organic crystals with hydrogen in our tests, none with a Hubbard U, it put 14 formation energies 0.1 eV per atom below their measured enthalpies, and made volumes 5% too small, on average. Its competing phases and elements may have used any of our builds. Put on one zero, their energies agreed within 0.13 meV per atom in nine of ten, but about one magnetic run in fifty ended in another state."}, "notes": ["The hull is built from a list of measured and predicted phases of these elements, in the same method. Most of those were relaxed by a learned potential and then loosely by DFT, which in a few left the potential's cell as it was.", "The formation energy leaves out zero-point energy, which matters with so much hydrogen, and in our tests those of compounds rich in N–H bonds lay 0.06 to 0.19 eV per atom below their measured enthalpies.", "The cohesive energy is relative to free atoms, and not to free molecules.", "An organic compound can lie far above the hull and still keep, since its bonds change only over high barriers.", "The groups are judged by their atoms' distances, and leave out bonds to metals.", "A label such as C1 counts that element's sites, in the structure's order.", "The formation energy is relative to graphite, H₂ molecules, O₂ molecules, N₂ molecules and Cl₂ molecules.", "Our list of phases has no other structure of this formula, so none was compared.", "In a crystal of molecules, the gap in r²SCAN+rVV10 was typically 35 to 45% narrower than by G₀W₀ in our tests."], "values": {"formation_energy_eV_per_atom": -0.195, "energy_above_hull_meV_per_atom": 334, "cohesive_energy_eV_per_atom": 4.75, "band_gap_eV": 2.4, "gap_is_direct": true, "least_direct_gap_eV": 2.4, "density_g_per_cm3": 1.58, "volume_Å3_per_atom": 10.55, "magnetic_order": "none", "covalent_groups_of_non_metals_per_formula_unit": {"C10H10Cl2N2O2": 1}, "dimensions_of_bonding": 0, "is_polar": true, "nearest_neighbours_Å": {"H–N": 1.03, "C–H": 1.08, "C–O": 1.22, "C–N": 1.28, "C–C": 1.39, "C–Cl": 1.74}, "neighbours": {"C1": "2 H at 1.09 Å (109° apart), 1 O at 1.45 Å and 1 C at 1.50 Å (O–C–C 107°)", "C2": "2 C at 1.39 Å and 1 N at 1.39 Å", "C3": "3 H at 1.09 Å and 1 C at 1.50 Å", "C4, C5, C6 and C9": "1 H at 1.08 Å and 2 C at 1.39 Å (C–C–C 119 to 120°)", "C7": "2 O at 1.22 and 1.33 Å (124° apart) and 1 C at 1.47 Å", "C8": "2 C at 1.39 Å (121° apart) and 1 Cl at 1.74 Å", "C10": "1 N at 1.28 Å, 1 C at 1.47 Å (N–C–C 121°) and 1 Cl at 1.74 Å", "H1, H2, H3, H4, H6, H7, H8, H9 and H10": "1 C at 1.08 to 1.09 Å", "H5": "1 N at 1.03 Å, facing 1 O at 1.96 Å (N–H···O 161°)", "O1": "1 C at 1.22 Å", "O2": "2 C at 1.33 and 1.45 Å (116° apart)", "N1": "1 H at 1.03 Å, 1 N at 1.31 Å and 1 C at 1.39 Å (N–N–C 120°)", "N2": "1 C at 1.28 Å and 1 N at 1.31 Å (C–N–N 122°)", "Cl1 and Cl2": "1 C at 1.74 Å"}, "lowest_mixture_of_other_formulas": [{"formula": "NH4Cl", "space_group": "P-43m", "share_of_atoms": 0.462, "formation_energy_eV_per_atom": -0.706, "structure_is_from": "the Materials Project"}, {"formula": "C", "share_of_atoms": 0.365}, {"formula": "H2O", "space_group": "R-3", "share_of_atoms": 0.115, "formation_energy_eV_per_atom": -1.067, "structure_is_from": "the Materials Project"}, {"formula": "CO2", "space_group": "Pa-3", "share_of_atoms": 0.058, "formation_energy_eV_per_atom": -1.384, "structure_is_from": "the Materials Project"}], "energy_above_that_mixture_meV_per_atom": 334}, "structure": {"cell": {"a": 4.441, "b": 9.26, "c": 13.35, "beta": 91.49}, "sites": [["C", "2a", 0.0031, 0, 0.2229], ["C", "2a", 0.0278, 0.0266, 0.7811], ["C", "2a", 0.0257, 0.0194, 0.3347], ["C", "2a", 0.0574, 0.0796, 0.684], ["C", "2a", 0.103, 0.5156, 0.3945], ["C", "2a", 0.1672, 0.4122, 0.2004], ["C", "2a", 0.2207, 0.8509, 0.1014], ["C", "2a", 0.2921, 0.3996, 0.3759], ["C", "2a", 0.3284, 0.3488, 0.2791], ["C", "2a", 0.4424, 0.7372, 0.0824], ["H", "2a", 0.0389, 0.4206, 0.6269], ["H", "2a", 0.057, 0.0984, 0.1819], ["H", "2a", 0.077, 0.5546, 0.4702], ["H", "2a", 0.1249, 0.6062, 0.643], ["H", "2a", 0.1755, 0.0361, 0.9308], ["H", "2a", 0.2102, 0.168, 0.6702], ["H", "2a", 0.1902, 0.373, 0.1245], ["H", "2a", 0.2198, 0.4628, 0.8018], ["H", "2a", 0.2541, 0.0482, 0.3594], ["H", "2a", 0.482, 0.2606, 0.2651], ["O", "2a", 0.0544, 0.9024, 0.0367], ["O", "2a", 0.2209, 0.8897, 0.1974], ["N", "2a", 0.1916, 0.0846, 0.8621], ["N", "2a", 0.3871, 0.1874, 0.8469], ["Cl", "2a", 0.4444, 0.6723, 0.9601], ["Cl", "2a", 0.4824, 0.3152, 0.4754]], "relaxed_in": "r²SCAN+rVV10", "before_relaxation": {"source": "a measured one from the Crystallography Open Database", "space_group": "P2_1", "cell": {"a": 4.461, "b": 9.455, "c": 13.464, "beta": 91.64}, "sites": [["C", "2a", 0.0103, 0, 0.2225], ["C", "2a", 0.0298, 0.0322, 0.7817], ["C", "2a", 0.0316, 0.0171, 0.3335], ["C", "2a", 0.057, 0.0821, 0.6854], ["C", "2a", 0.0993, 0.5183, 0.3922], ["C", "2a", 0.1616, 0.4192, 0.2], ["C", "2a", 0.2257, 0.8541, 0.1023], ["C", "2a", 0.2829, 0.4046, 0.374], ["C", "2a", 0.3191, 0.3555, 0.2776], ["C", "2a", 0.446, 0.741, 0.0837], ["H", "2a", 0.0159, 0.427, 0.6346], ["H", "2a", 0.0575, 0.0902, 0.1891], ["H", "2a", 0.0804, 0.5526, 0.4581], ["H", "2a", 0.111, 0.5896, 0.6459], ["H", "2a", 0.1624, 0.0609, 0.922], ["H", "2a", 0.1837, 0.1605, 0.673], ["H", "2a", 0.1836, 0.3859, 0.134], ["H", "2a", 0.1945, 0.4703, 0.7988], ["H", "2a", 0.2356, 0.046, 0.3534], ["H", "2a", 0.4509, 0.2789, 0.2654], ["O", "2a", 0.0631, 0.904, 0.0375], ["O", "2a", 0.2281, 0.8915, 0.1974], ["N", "2a", 0.1905, 0.0906, 0.8626], ["N", "2a", 0.3863, 0.1924, 0.846], ["Cl", "2a", 0.4463, 0.6771, 0.963], ["Cl", "2a", 0.4745, 0.3202, 0.472]]}}, "measured": ["Measured at 100 K: a = 4.461 Å, b = 9.455 Å, c = 13.464 Å and β = 91.64° (Asiri et al., Acta Crystallographica E, 2010; COD 2227854). The relaxed volume is 3.3% smaller. In the measured cell, the relaxed fractional coordinates put every atom but H within 0.07 Å of its measured place, and every H within 0.24 Å. A measured place of H is often rough, above all where it was found with X-rays, which hardly see H and put it too near the atom that it is bonded to."], "notes_on_the_results": {"notes": ["DFT reaches this structure both by itself and after a learned potential has taken the relaxation's first steps. No distortion of lower symmetry was looked for, except any that an order of spins or orbitals brings, so the crystal may be unstable against one.", "The strongest bonds, judged by their lengths, form separate C₁₀H₁₀O₂N₂Cl₂ groups, and the shortest contact between those is H–O at 1.96 Å. Between atoms other than H it is O–N at 2.95 Å.", "No moments survive from a start with parallel spins.", "The band gap is direct, at a point near k = (0.5, 0.29, −0.25). The valence bands are as high at the zone-boundary point k = (0.5, 0.5, 0), to within 0.01 eV. The conduction bands are as low at a point near k = (0.5, 0.25, 0), to within 0.01 eV. Here k is in the reciprocal axes of the conventional cell."]}, "run_times": {"relaxation_and_ground_state": ["The learned potential PET-MAD, first guess at the structure, which DFT may not use (52 atoms): 41 s on 4 vCPUs (AMD EPYC).", "r²SCAN+rVV10 single point, 2 runs (52 atoms, 16 k-points, spin-polarised): 11 to 17 s each on 16 vCPUs (AMD EPYC).", "r²SCAN+rVV10 relaxation, 3 runs (52 atoms): from 26 s (72 k-points, 2 steps) to 96 s (16 k-points, 15 steps) on 16 vCPUs, summing to 2.6 min.", "r²SCAN+rVV10 single point with band energies, 2 runs (52 atoms, 20 k-points): 17 s (bands at 36 k-points) and 26 s (bands at 54 k-points) on 16 vCPUs (AMD EPYC).", "Together these used 63 vCPU-minutes."]}}